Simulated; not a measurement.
{"material": "PdBi2", "space_group": "C2/m (12)", "method": "Plane-wave PAW DFT in our DFT code, on a perfect, fully ordered crystal, which may really be disordered, or stable only at another pressure or temperature. The main method, r²SCAN, relaxed it at 0 K within its space group, and searched its primitive cell for a lower electronic or magnetic state. Its Fermi surface is in r²SCAN, PBEsol, LAK (the meta-GGA of Lebeda, Aschebrock and Kümmel), HSE06 and r²SCAN with spin–orbit coupling, all from that structure and any moments, with no further search. Spin–orbit coupling is left out unless it's named. The interpolated bands were cut into sheets at a row of energies, for a thermal mean at 295 K, and Chambers's formula was summed over the electrons' semiclassical orbits on them, without magnetic breakdown. Except in any section on phonons, the scattering isn't calculated. Every state is assumed to have either the same mean free path λ or the same relaxation time, whose size then cancels from the weak-field Hall coefficient. In r²SCAN, PBEsol, LAK and HSE06 the sheets are the program's coarser ones, since the run with the usual ones failed. The Hall tensors for assumed scattering in r²SCAN, PBEsol, LAK and HSE06, at 295 K, and any bands' parts of them, come instead from further runs, in which our own code summed the weak-field limit of Chambers's formula over the sheets' triangles, with no orbits. Those sheets were cut at the usual accuracy, though in r²SCAN, PBEsol, LAK and HSE06 without the program's optional refinement.", "definitions": "The Hall tensor R is that of E = (R B) × J, and is negative for electrons. Its mean is a third of its trace. The Hall density is 1/|eR|, from that mean, and counts the carriers only for a single round pocket. ρλ is the resistivity times an equal path, and its mean is that of the mean conductivity. The Hall mobility is the size of the mean R over the mean resistivity, so in an anisotropic metal it mixes directions. It's left out where the anisotropy is extreme, or puts it above the mobility for every choice of axes. The ballistic conductance is per area of the named plane. x lies along a, y in the plane of a and b, and z at right angles to both.", "tests": "Our tests, as shares of a Hall tensor's largest component (or of 0.5e-10 m³/C, if that is more), for assumed scattering: in the main method, finer meshes and sheets moved about 4,000 metals' tensors at 0 K by a median 0.3%, about one in 100 by over 10%, and the worst by 56%. Our own sum over the triangles stands in for the orbits where the usual sheets failed, where ρλ differs over tenfold between directions, or where the tensors at 0 and 295 K lie very far apart. In PBEsol, VASP with BoltzTraP2 repeated 131 cells of up to 8 atoms within a median 2.5% for equal paths and 5% for equal times, though a tenth were over about 20% off, and the worst 73%. The finer settings moved the mean transverse magnetoresistance at 100 T nm by a median 0.3% of itself and up to 20%, where it's over 0.001%. HSE06's k-mesh is twice as coarse as the others', and neither it nor the phonons' meshes were tested.", "lab_check": "Our Hall coefficients missed their lab check, which was fixed beforehand for equal paths. In 15 nonmagnetic compounds at room temperature, two of them silicides and none an aluminide, the main method's differed from the measured ones by a median 59%, with one sign wrong, and 5 of 14 elements' signs were wrong too. For equal times the compounds' differed by 57%, with no sign wrong. With the phonons' own scattering they differed by 39%, with no sign wrong, in the 14 that gave a value. Most of the measurements are of films or were read off figures, and three doubtful ones were left out. Other studies of three of our worst misses, which we looked for only afterwards, differ from those used by up to tenfold and lie nearer to ours, so these figures may overstate our errors up to twofold.", "series": ["The Bi–Pd system: Hall coefficients"], "doubts": ["Some of these results are doubtful; see the notes after them."], "with_the_phonons'_scattering": "Its phonons weren't calculated, so its stability is unchecked too.", "Hall_coefficient_at_295_K_for_assumed_scattering_1e-10_m3_C": {"r²SCAN": {"equal_mean_free_paths": {"xx": 1.85, "xz": 0.405, "yy": 5.29, "zx": 0.416, "zz": -0.488, "mean": 2.22}, "equal_relaxation_times": {"xx": 3.07, "xz": -0.115, "yy": 4.83, "zx": -0.367, "zz": -0.114, "mean": 2.6}}, "PBEsol": {"equal_mean_free_paths": {"xx": 2.17, "xz": 0.275, "yy": 4.86, "zx": 0.194, "zz": -0.135, "mean": 2.29}, "equal_relaxation_times": {"xx": 2.78, "xz": -0.242, "yy": 4.4, "zx": -0.542, "zz": -0.29, "mean": 2.29}}, "LAK": {"equal_mean_free_paths": {"xx": 1.61, "xz": 0.45, "yy": 5.43, "zx": 0.463, "zz": -0.768, "mean": 2.09}, "equal_relaxation_times": {"xx": 3.17, "xz": -0.125, "yy": 4.93, "zx": -0.436, "zz": -0.158, "mean": 2.65}}, "HSE06": {"equal_mean_free_paths": {"xx": 1.95, "xz": 0.327, "yy": 4.75, "zx": 0.239, "zz": -0.886, "mean": 1.94}, "equal_relaxation_times": {"xx": 2.88, "xz": -0.175, "yy": 4.25, "zx": -0.466, "zz": -0.48, "mean": 2.22}}, "r²SCAN with spin–orbit coupling": {"equal_mean_free_paths": {"xx": -0.708, "xz": -0.762, "yy": -1.07, "zx": -1.1, "zz": -0.554, "mean": -0.778}, "equal_relaxation_times": {"xx": -0.075, "xz": -0.215, "yy": 1.32, "zx": -0.359, "zz": -0.708, "mean": 0.178}}}, "its_mean_for_equal_paths": {"sign": "The methods disagree on its sign.", "range_across_methods_1e-10_m3_C": 3.07, "as_percent_of_their_mean_size": 160.0, "equal_times_give_the_opposite_sign_in": ["r²SCAN with spin–orbit coupling"]}, "from_that_mean": {"r²SCAN": {"sign": "as of holes", "Hall_density_1e22_per_cm3": 2.82, "Hall_density_per_atom": 0.723, "Hall_mobility_for_each_nm_of_path_cm2_V_s": 1.27}, "PBEsol": {"sign": "as of holes", "Hall_density_1e22_per_cm3": 2.72, "Hall_density_per_atom": 0.698, "Hall_mobility_for_each_nm_of_path_cm2_V_s": 1.31}, "LAK": {"sign": "as of holes", "Hall_density_1e22_per_cm3": 2.99, "Hall_density_per_atom": 0.767, "Hall_mobility_for_each_nm_of_path_cm2_V_s": 1.19}, "HSE06": {"sign": "as of holes", "Hall_density_1e22_per_cm3": 3.22, "Hall_density_per_atom": 0.828, "Hall_mobility_for_each_nm_of_path_cm2_V_s": 1.11}}, "by_band_in_r²SCAN_for_equal_paths": {"about": "The bands near the Fermi level, upwards in energy, but for those with next to no part. Two that a screw axis sticks together on a face of the zone count as one.", "bands": [{"percent_of_the_conductivity": 0.0, "part_of_the_mean_Hall_coefficient_1e-10_m3_C": 0.048}, {"percent_of_the_conductivity": 8.1, "part_of_the_mean_Hall_coefficient_1e-10_m3_C": 2.79}, {"percent_of_the_conductivity": 43.7, "part_of_the_mean_Hall_coefficient_1e-10_m3_C": 2.15}, {"percent_of_the_conductivity": 47.2, "part_of_the_mean_Hall_coefficient_1e-10_m3_C": -2.08}, {"percent_of_the_conductivity": 1.0, "part_of_the_mean_Hall_coefficient_1e-10_m3_C": -0.698}]}, "magnetoresistance": {"about": "The rise of the resistivity in a field, in % and to no finer than 0.001, for equal paths. It depends only on the field times the path. A mean is over fields and currents along x, y and z. These values have no lab check.", "transverse_mean": {"r²SCAN": {"100 T nm": 3.4, "1000 T nm": 68.0}, "PBEsol": {"100 T nm": 3.5, "1000 T nm": 69.0}, "LAK": {"100 T nm": 3.3, "1000 T nm": 67.0}, "HSE06": {"100 T nm": 3.5, "1000 T nm": 70.0}, "r²SCAN with spin–orbit coupling": {"100 T nm": 1.7, "1000 T nm": 47.0}}, "longitudinal_mean": {"r²SCAN": {"100 T nm": 1.8, "1000 T nm": 33.0}, "PBEsol": {"100 T nm": 1.8, "1000 T nm": 33.0}, "LAK": {"100 T nm": 1.8, "1000 T nm": 33.0}, "HSE06": {"100 T nm": 1.8, "1000 T nm": 33.0}, "r²SCAN with spin–orbit coupling": {"100 T nm": 0.85, "1000 T nm": 27.0}}, "in_r²SCAN_at_100_T_nm": {"field along x": {"current along x": 2.5, "current along y": 2.6, "current along z": 5.2}, "field along y": {"current along x": 4.1, "current along y": 1.4, "current along z": 3.4}, "field along z": {"current along x": 3.0, "current along y": 1.9, "current along z": 1.6}}}, "Fermi_surface": {"r²SCAN": {"rho_lambda_1e-16_ohm_m2": {"xx": 23.4, "xz": 1.28, "yy": 15.4, "zx": 1.28, "zz": 15.7, "mean": 17.5}, "mean_speed_1e5_m_s": 8.16, "ballistic_conductance_1e15_S_m2": {"(001)": 0.453, "(100)": 0.359, "(010)": 0.451, "(110)": 0.443, "(101)": 0.433, "(011)": 0.471, "(111)": 0.459}}, "PBEsol": {"rho_lambda_1e-16_ohm_m2": {"xx": 23.3, "xz": 1.33, "yy": 15.3, "zx": 1.33, "zz": 16.1, "mean": 17.5}, "mean_speed_1e5_m_s": 7.77, "ballistic_conductance_1e15_S_m2": {"(001)": 0.445, "(100)": 0.358, "(010)": 0.453, "(110)": 0.446, "(101)": 0.427, "(011)": 0.469, "(111)": 0.456}}, "LAK": {"rho_lambda_1e-16_ohm_m2": {"xx": 23.6, "xz": 1.42, "yy": 15.5, "zx": 1.42, "zz": 15.6, "mean": 17.5}, "mean_speed_1e5_m_s": 8.17, "ballistic_conductance_1e15_S_m2": {"(001)": 0.454, "(100)": 0.356, "(010)": 0.448, "(110)": 0.441, "(101)": 0.432, "(011)": 0.47, "(111)": 0.458}}, "HSE06": {"rho_lambda_1e-16_ohm_m2": {"xx": 23.0, "xz": 1.35, "yy": 15.5, "zx": 1.35, "zz": 15.6, "mean": 17.4}, "mean_speed_1e5_m_s": 9.07, "ballistic_conductance_1e15_S_m2": {"(001)": 0.456, "(100)": 0.363, "(010)": 0.45, "(110)": 0.443, "(101)": 0.435, "(011)": 0.471, "(111)": 0.459}}, "r²SCAN with spin–orbit coupling": {"rho_lambda_1e-16_ohm_m2": {"xx": 34.9, "xz": 1.9, "yy": 17.1, "zx": 1.9, "zz": 24.1, "mean": 23.2}, "mean_speed_1e5_m_s": 6.21, "ballistic_conductance_1e15_S_m2": {"(001)": 0.315, "(100)": 0.255, "(010)": 0.384, "(110)": 0.374, "(101)": 0.303, "(011)": 0.372, "(111)": 0.355}}}, "at_0_K": {"Hall_coefficient_1e-10_m3_C": {"r²SCAN": {"equal_mean_free_paths": {"xx": 1.8, "xz": 0.486, "yy": 5.37, "zx": 0.512, "zz": -0.872, "mean": 2.1}, "equal_relaxation_times": {"xx": 3.15, "xz": -0.077, "yy": 5.01, "zx": -0.314, "zz": -0.177, "mean": 2.66}}}, "largest_change_of_a_component_with_finer_meshes_and_sheets_in_r²SCAN": {"equal_mean_free_paths": {"1e-10_m3_C": 0.005, "percent_of_the_largest_component": 0.1}, "equal_relaxation_times": {"1e-10_m3_C": 0.012, "percent_of_the_largest_component": 0.2}}}, "copper_calculated_likewise": {"Hall_coefficient_at_295_K_1e-10_m3_C": {"with_the_phonons'_scattering": {"r²SCAN": -0.399, "PBEsol": -0.389, "RPBE": -0.477}, "equal_mean_free_paths": {"r²SCAN": -0.357, "PBEsol": -0.358, "LAK": -0.35, "HSE06": -0.375}, "equal_relaxation_times": {"r²SCAN": -0.452, "PBEsol": -0.453, "LAK": -0.444, "HSE06": -0.472}}, "transverse_magnetoresistance_at_100_T_nm_percent": {"r²SCAN": 0.027, "PBEsol": 0.027, "LAK": 0.027, "HSE06": 0.028}}, "structure_in_r²SCAN": {"conventional_cell": {"lengths_A": [12.88, 4.3016, 5.7187], "angles_deg": [90.0, 103.43, 90.0]}, "primitive_vectors_A": [[6.44, -2.1508, 0.0], [6.44, 2.1508, 0.0], [-1.3279, 0.0, 5.5624]], "fractional_sites": [["Pd", 0.2226, 0.2226, 0.3292], ["Pd", 0.7774, 0.7774, 0.6708], ["Bi", 0.1602, 0.1602, 0.8143], ["Bi", 0.8398, 0.8398, 0.1857], ["Bi", 0.4263, 0.4263, 0.7048], ["Bi", 0.5737, 0.5737, 0.2952]]}, "notes_on_the_results": {"doubts": ["In HSE06 the program warned of a possible lower state, with a gap or unpaired spins, though true metals can get that warning too. None was searched for."]}, "run_times": ["r²SCAN relaxation of the crystal, with a search for lower electronic states, in our DFT code (6 atoms): 436 s on 32 vCPUs (AMD EPYC 9755).", "r²SCAN Fermi sheets at 295 K, with their orbits in a magnetic field, in our DFT code, in which at least one calculation stopped for want of memory: 191 s on 16 vCPUs (Intel Xeon).", "r²SCAN Fermi sheets at 295 K, with their orbits in a magnetic field, in our DFT code (6 atoms): 127 s on 16 vCPUs (AMD EPYC).", "r²SCAN Fermi sheets at 0 K, with their orbits in a magnetic field, in our DFT code, 2 runs (6 atoms): 33 to 160 s each on 16 vCPUs (AMD EPYC, Intel Xeon).", "PBEsol Fermi sheets at 295 K, with their orbits in a magnetic field, in our DFT code, in which at least one calculation stopped for want of memory: 80 s on 16 vCPUs (AMD EPYC).", "PBEsol Fermi sheets at 295 K, with their orbits in a magnetic field, in our DFT code (6 atoms): 48 s on 16 vCPUs (Intel Xeon).", "LAK Fermi sheets at 295 K, with their orbits in a magnetic field, in our DFT code, in which at least one calculation stopped for want of memory: 100 s on 16 vCPUs (AMD EPYC).", "LAK Fermi sheets at 295 K, with their orbits in a magnetic field, in our DFT code (6 atoms): 94 s on 16 vCPUs (Intel Xeon).", "HSE06 Fermi sheets at 295 K, with their orbits in a magnetic field, in our DFT code, in which at least one calculation stopped for want of memory: 190 s on 16 vCPUs (Intel Xeon).", "HSE06 Fermi sheets at 295 K, with their orbits in a magnetic field, in our DFT code (6 atoms): 111 s on 16 vCPUs (Intel Xeon).", "r²SCAN with spin–orbit coupling Fermi sheets at 295 K, with their orbits in a magnetic field, in our DFT code (6 atoms): 577 s on 16 vCPUs (Intel Xeon).", "r²SCAN Fermi sheets at 295 K, for the sum over their triangles, in our DFT code (6 atoms): 93 s on 16 vCPUs (Intel Xeon).", "PBEsol Fermi sheets at 295 K, for the sum over their triangles, in our DFT code (6 atoms): 45 s on 16 vCPUs (AMD EPYC).", "LAK Fermi sheets at 295 K, for the sum over their triangles, in our DFT code (6 atoms): 181 s on 16 vCPUs (AMD EPYC).", "HSE06 Fermi sheets at 295 K, for the sum over their triangles, in our DFT code (6 atoms): 149 s on 16 vCPUs (AMD EPYC)."]}